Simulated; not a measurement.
{"material": "P6₃/mmc Mo₂GaC(0001) on Fd-3m PrMg₂(111)", "family": "joints between two conductors", "design": {"substrate": "PrMg2", "film": "Mo2GaC", "fit": 1}, "method": "One abrupt interface between two stoichiometric slabs in vacuum, at 0 K, with the film strained to the substrate. Indices are on the axes of each space group's standard setting. Each crystal was relaxed beforehand in r²SCAN+rVV10 in VASP. The learned potential PET-MAD ranked its faces and endings, and with D3 chose the arrangement, and but for magnetic metals and some other magnets set the film's thinning and inner displacements and each slab's far face, which DFT holds as they are. r²SCAN+rVV10 in our DFT code (PAW, 480 eV, dipole correction) relaxed up to 6 Å on each side of the interface, and the same atoms of each slab alone, for up to three pairs of endings. The values are those of the pair with the highest work of separation less the cost of its two cuts, which is the potential's less what the bare slabs gain in DFT.", "check_against_measurements": {"summary": "The works were compared with published values for 30 pairs. The 6 pairs of solid elements, whose values rest on estimated surface energies, were 0.27 J/m² off (root mean square), but the 24 of a metal on a carbide, nitride or boride, mostly measured as liquid drops and then raised by 28% (the median by which the solid metals' calculated surface energies exceed their liquids' measured surface tensions), were 1.3 J/m² too high on average, and their differences hardly beat predicting none (1.15 against 1.26 J/m²). The work functions of 41 faces, nearly all of elements, were 0.31 eV off, and 0.11 eV too low on average. Works between other compounds, and the distance, are unchecked. About a fifth of the library was added after this comparison: most of its magnets, ordered alloys and semimetals, every crystal of over 24 atoms, and those with Pr, Nd or a noble gas.", "properties": {"work of separation": {"bar": "missed, with an error in a change of 1.18 J/m², against a bar of 0.45 and 1.44 for predicting no change", "least_change_taken_as_resolved": "1.45 J/m²"}, "contact potential": {"bar": "missed, with an error in a change of 0.41 eV, against a bar of 0.30 and 0.82 for predicting no change", "least_change_taken_as_resolved": "0.45 eV"}}}, "warnings": ["The 4f electrons of Pr are held in the core, as for a trivalent atom, by pslibrary's PAW files with an added f projector that was set by agreement with VASP.", "Nothing tests how far the two crystals would react in time, or whether this interface could be grown. Other faces, endings or oxygen contents can give very different values."], "substrate": {"formula": "PrMg2", "space_group": "Fd-3m", "lattice_lengths_A": [8.689, 8.689, 8.689], "face": "(111)", "cells_in_the_ending": 1, "outer_planes_before_relaxing": "Mg₃, Pr at 1.9 Å, Mg at 2.5 Å", "on_the_relaxed_bare_face": "each element's outermost atom lies at a depth of 0.0 Å for Mg and 1.9 Å for Pr", "bare_work_function_eV": 3.86}, "film": {"formula": "Mo2GaC", "space_group": "P6_3/mmc", "lattice_lengths_A": [3.046, 3.046, 13.104], "face": "(0001)", "cells_in_the_ending": 1, "outer_planes_before_relaxing": "Mo, C at 1.2 Å, Mo at 2.3 Å", "on_the_relaxed_bare_face": "each element's outermost atom lies at a depth of 0.0 Å for Mo, 1.1 Å for C and 4.3 Å for Ga", "note": "The lattice lengths are the unstrained crystal's, and the bare levels the strained film's.", "bare_work_function_eV": 4.74}, "fit": "4 cells of Mo₂GaC(0001) on 1 of PrMg₂(111), with [2-1-10] along [10-1], in 32.7 Å² and 50 atoms; the film is strained by +0.9% and +0.9% in the plane and −1.1% along its normal", "values": {"work_of_separation_J_per_m2": 3.36, "shortest_distance_across_A": 2.86, "contact_potential_eV": 0.88}, "standard_errors": {}, "definitions": {"work_of_separation_J_per_m2": "The energy to part the interface into two relaxed slabs, with the film still strained.", "shortest_distance_across_A": "The shortest distance between an atom of the substrate and one of the film.", "contact_potential_eV": "The film's work function less the substrate's, on the bare faces that join."}, "search": ["the learned potential PET-MAD, with D3's dispersion, relaxed 64 placings of 4 pairs of endings, and has a work of separation of 3.79 J/m² for this one", "PrMg₂ ends, before relaxing and in one cell of its face, in Mg₃, Pr at 1.9 Å, Mg at 2.5 Å", "Mo₂GaC ends, before relaxing and in one cell of its face, in Mo, C at 1.2 Å, Mo at 2.3 Å", "the potential has no spin, and was given La in place of Pr"], "other_endings": ["in the same DFT with PrMg₂ ending in Pr, Mg at 0.6 Å, Pr at 1.3 Å, which ranks 0.16 J/m² behind: contact potential +1.50 eV and work of separation 3.21 J/m², with a bare work function of 3.24 eV for PrMg₂ and Mo–Pr nearest across (its joined cell's furthest atom, of Pr, moved 0.56 Å)", "in the same DFT with Mo₂GaC ending in Ga, Mo at 2.1 Å, which ranks 0.44 J/m² behind: contact potential +0.76 eV and work of separation 2.94 J/m², with a bare work function of 4.63 eV for Mo₂GaC and Ga–Mg nearest across (its joined cell's furthest atom, of Pr, moved 0.42 Å)"], "bonding": "shortest distance across 2.86 Å (Mo–Mg, the film's atom first); contacts within 1.17 times their covalent radii and 0.7 Å of both atoms' shortest: Mo–Mg 27.5 per nm² at 2.86–2.91 Å", "structure": {"cell_A": [[6.144, 0.0, 0.0], [-3.072, 5.321, 0.0], [0.0, 0.0, 40.32]], "symbols": "Pr Mg Pr Mg Mg Mg Pr Mg Pr Mg Mg Mg Pr Mg Pr Mg Mg Mg Ga Mo C Mo Ga Mo C Mo Ga Mo C Mo Ga Mo C Mo Ga Mo C Mo Ga Mo C Mo Ga Mo C Mo Ga Mo C Mo", "substrate_atoms": 18, "positions_from_the_learned_potential_A": [[3.06, 1.76, 7.24], [3.07, 5.32, 7.58], [0.0, 3.55, 8.34], [4.61, 0.88, 10.2], [1.54, 0.89, 10.19], [3.07, 3.55, 10.19], [0.0, 3.55, 12.09], [3.07, 1.77, 12.72], [-0.0, 0.0, 13.34], [1.54, 2.66, 15.22], [4.61, 2.66, 15.22], [3.07, 0.0, 15.22], [-0.0, 0.0, 16.9], [0.0, 3.55, 17.63], [3.09, 1.78, 18.73], [-1.54, 4.45, 19.98], [1.58, 4.45, 19.97], [0.02, 1.75, 19.97], [3.1, 1.78, 33.08], [1.56, 0.89, 31.0], [1.56, 2.67, 29.86], [3.1, 1.78, 28.69], [1.56, 0.89, 26.62], [3.1, 1.78, 24.55], [1.56, 2.67, 23.37], [1.58, 0.91, 22.23], [0.03, 1.78, 33.08], [4.63, 0.89, 31.0], [-1.51, 2.67, 29.86], [0.02, 1.78, 28.69], [4.63, 0.89, 26.62], [0.02, 1.77, 24.54], [-1.52, 2.67, 23.37], [4.61, 0.91, 22.23], [1.56, 4.44, 33.08], [0.02, 3.55, 31.0], [3.09, 0.01, 29.86], [1.56, 4.44, 28.69], [0.02, 3.55, 26.62], [1.57, 4.44, 24.54], [3.09, 0.01, 23.37], [0.02, 3.56, 22.26], [-1.51, 4.44, 33.08], [3.1, 3.55, 31.0], [0.02, 0.01, 29.86], [-1.51, 4.44, 28.69], [3.09, 3.55, 26.62], [-1.52, 4.44, 24.54], [0.02, 0.01, 23.32], [3.09, 3.53, 22.23]], "relaxed_positions_A": [[3.06, 1.76, 7.24], [3.07, 5.32, 7.58], [0.0, 3.55, 8.34], [4.61, 0.88, 10.2], [1.54, 0.89, 10.19], [3.07, 3.55, 10.19], [0.0, 3.55, 12.09], [3.07, 1.77, 12.72], [0.0, 0.0, 13.34], [1.54, 2.66, 15.22], [4.61, 2.66, 15.22], [3.07, 0.0, 15.22], [-0.0, 0.0, 16.93], [0.01, 3.55, 17.66], [3.07, 1.78, 18.78], [-1.56, 4.46, 20.04], [1.58, 4.46, 20.04], [0.01, 1.74, 20.04], [3.1, 1.78, 33.11], [1.56, 0.89, 31.03], [1.56, 2.66, 29.89], [3.1, 1.78, 28.72], [1.56, 0.89, 26.65], [3.09, 1.78, 24.59], [1.55, 2.66, 23.42], [1.58, 0.9, 22.29], [0.03, 1.78, 33.11], [4.63, 0.89, 31.03], [-1.51, 2.66, 29.89], [0.02, 1.78, 28.72], [4.63, 0.89, 26.65], [0.02, 1.77, 24.58], [-1.51, 2.67, 23.42], [4.61, 0.9, 22.3], [1.56, 4.44, 33.11], [0.03, 3.55, 31.03], [3.1, 0.0, 29.89], [1.56, 4.44, 28.72], [0.02, 3.55, 26.65], [1.56, 4.45, 24.58], [3.09, -0.0, 23.42], [0.03, 3.55, 22.31], [-1.51, 4.44, 33.11], [3.1, 3.55, 31.03], [0.02, 0.0, 29.89], [-1.51, 4.44, 28.72], [3.1, 3.55, 26.65], [-1.53, 4.45, 24.58], [0.02, 0.0, 23.37], [3.1, 3.53, 22.3]], "largest_force_eV_per_A": 0.032}, "run_times": ["structure search with the learned potential PET-MAD and D3 (50 atoms): 114 s on 16 vCPUs (AMD EPYC).", "r²SCAN+rVV10 relaxation of a slab in our DFT code, 7 runs (18 to 50 atoms): 22 to 236 s each on 16 vCPUs (AMD EPYC).", "r²SCAN+rVV10 single point of a slab in our DFT code, 7 runs (18 to 50 atoms): 15 to 130 s each on 16 vCPUs (AMD EPYC)."]}